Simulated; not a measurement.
{"formula": "FrLiPo", "space_group": "P4/nmm", "property": "phonon spectrum", "method": {"name": "harmonic phonons by finite displacements in r²SCAN+rVV10", "program": "The DFT code for the forces and phonopy 4.13 for the interpolation, with our own scripts for the force constants and sums", "known_error": "In our tests of r²SCAN on insulators without moments, the highest optical frequency at Γ, without any longitudinal shift, was typically 1.3% from the measured one (91 crystals) and the entropy at 298 K 1.2% (62), with nine in ten within about 6 and 4%, but one soft polar mode was 30% too low."}, "notes": ["The force constants are from frozen waves at 8 distinct wavevectors, on a superlattice that is at least 14 Å across.", "The LO–TO splitting is from Born charges and ε∞ found by perturbation theory with r²SCAN.", "The optical frequencies at Γ are without the shift of the longitudinal modes.", "The sums over the modes are given whether or not the crystal survives to each temperature, and leave out anharmonicity and thermal expansion.", "An instability between the calculated wavevectors could be missed, as could a weak one to a uniform strain.", "The Debye temperature is that of a Debye spectrum with the same mean frequency, and can lie far from the usual one, which rests on the sound waves.", "The dispersion's lines are in the reciprocal axes of the conventional cell, and run from Γ up to the wave that doubles the primitive cell. A point with * is interpolated, which is least sure for the lowest branches, and can make a real mode imaginary. At ζ = 0 the longitudinal modes have their shift for that direction.", "The vibrations are calculated without spin–orbit coupling, which can shift them with such heavy atoms.", "The remaining notes are on the crystal's structure and ground state.", "Nearly all the compounds of Fr and Po from which the hull is built are copies of like elements' compounds, so a missing competing phase is likelier than usual.", "Without spin–orbit coupling, the gap in r²SCAN+rVV10 of a compound of Pb, Bi or Po can be far wider than the real one, as it is in PbTe and Bi₂Te₃.", "With spin–orbit coupling a gap in r²SCAN+rVV10 is usually too narrow, so it needn't be nearer the real one than the gap without."], "values": {"has_imaginary_modes": false, "highest_frequency_cm-1": 302, "optical_frequencies_at_gamma_cm-1": [36, 36, 47, 55, 56, 56, 62, 62, 64, 223, 223, 239, 239, 251, 293], "highest_longitudinal_frequency_at_gamma_cm-1": 302, "frequencies_at_zone_boundary_cm-1": {"Z": [13, 13, 32, 32, 36, 37, 57, 58, 58, 62, 62, 72, 223, 223, 239, 239, 251, 301], "R": [31, 31, 37, 37, 41, 41, 52, 52, 62, 62, 71, 71, 235, 235, 239, 239, 268, 268], "M": [32, 32, 41, 41, 44, 44, 54, 54, 62, 62, 72, 72, 220, 220, 239, 239, 289, 289], "X": [36, 36, 40, 40, 41, 41, 52, 52, 55, 55, 72, 72, 235, 235, 240, 240, 268, 268], "A": [36, 36, 38, 38, 40, 40, 58, 58, 62, 62, 72, 72, 220, 220, 239, 239, 282, 282]}, "dispersion_cm-1": {"(ζ, 0, 0)": {"ζ = 0": [0, 0, 0, 36, 36, 47, 55, 56, 62, 62, 63, 64, 223, 239, 239, 251, 259, 293], "ζ = 1/8*": [9, 13, 17, 37, 37, 45, 55, 56, 61, 62, 63, 67, 224, 239, 239, 250, 259, 289], "ζ = 1/4*": [19, 25, 32, 37, 39, 42, 53, 57, 57, 60, 66, 71, 228, 238, 239, 249, 259, 282], "ζ = 3/8*": [29, 35, 37, 38, 41, 42, 51, 54, 56, 58, 69, 73, 232, 237, 237, 245, 262, 275], "ζ = 1/2": [36, 36, 40, 40, 41, 41, 52, 52, 55, 55, 72, 72, 235, 235, 240, 240, 268, 268]}, "(ζ, ζ, 0)": {"ζ = 0": [0, 0, 0, 36, 36, 47, 55, 56, 62, 62, 63, 64, 223, 239, 239, 251, 259, 293], "ζ = 1/8*": [13, 14, 26, 37, 38, 44, 56, 56, 59, 62, 64, 68, 222, 237, 242, 249, 263, 286], "ζ = 1/4": [25, 27, 38, 39, 41, 46, 53, 55, 58, 63, 67, 68, 221, 230, 244, 245, 274, 278], "ζ = 3/8*": [30, 34, 39, 39, 44, 46, 51, 57, 60, 63, 69, 71, 220, 223, 240, 241, 284, 284], "ζ = 1/2": [32, 32, 41, 41, 44, 44, 54, 54, 62, 62, 72, 72, 220, 220, 239, 239, 289, 289]}, "(0, 0, ζ)": {"ζ = 0": [0, 0, 0, 36, 36, 47, 56, 56, 62, 62, 64, 69, 223, 223, 239, 239, 251, 302], "ζ = 1/8*": [4, 4, 10, 36, 36, 47, 56, 56, 62, 62, 63, 70, 223, 223, 239, 239, 251, 302], "ζ = 1/4*": [9, 9, 20, 34, 34, 45, 57, 57, 60, 62, 62, 71, 223, 223, 239, 239, 251, 302], "ζ = 3/8*": [12, 12, 28, 32, 32, 42, 57, 57, 58, 62, 62, 71, 223, 223, 239, 239, 251, 301], "ζ = 1/2": [13, 13, 32, 32, 36, 37, 57, 58, 58, 62, 62, 72, 223, 223, 239, 239, 251, 301]}}, "density_of_states": {"bin_width_cm-1": 20, "percent_of_modes": [2, 22, 25, 18, 0, 0, 0, 0, 0, 0, 0, 13, 11, 6, 4, 0]}, "mean_frequency_cm-1": 115, "mean_frequency_by_element_cm-1": {"Fr": 42, "Li": 246, "Po": 57}, "debye_temperature_of_the_mean_frequency_K": 220, "widest_gap_cm-1": 147, "branch_groups": [{"branches": 12, "range_cm-1": [0, 73], "kinetic_energy_percent": {"Fr": 50, "Po": 50}}, {"branches": 6, "range_cm-1": [220, 302], "kinetic_energy_percent": {"Li": 99}}], "zero_point_energy_meV_per_atom": 21.4, "vibrational_free_energy_meV_per_atom": {"50 K": 18, "100 K": 8, "200 K": -26, "298 K": -71, "600 K": -255, "1000 K": -558}, "vibrational_entropy_J_per_K_mol_atoms": {"50 K": 13.5, "100 K": 25.1, "200 K": 39.8, "298 K": 49.1, "600 K": 66.2, "1000 K": 78.8}, "isochoric_heat_capacity_J_per_K_mol_atoms": {"50 K": 14.4, "100 K": 19.1, "200 K": 22.9, "298 K": 23.9, "600 K": 24.7, "1000 K": 24.8}, "isochoric_specific_heat_at_298_K_J_per_g_K": 0.164, "mean_on_site_force_constant_N_per_m": {"Fr": 26, "Li": 25, "Po": 46}, "rms_displacement_along_one_axis_at_298_K_Å": {"Fr": 0.16, "Li": 0.172, "Po": 0.139}, "rms_displacement_along_one_axis_at_0_K_Å": {"Fr": 0.045, "Li": 0.102, "Po": 0.041}, "rms_displacement_by_axis_at_298_K_Å": {"Fr": {"c": 0.16, "perpendicular to c": 0.16}, "Li": {"c": 0.168, "perpendicular to c": 0.174}, "Po": {"c": 0.148, "perpendicular to c": 0.134}}}, "structure": {"origin_choice": 2, "cell": {"a": 5.168, "c": 8.56}, "sites": [["Fr", "2c", 0.25, 0.25, 0.3452], ["Li", "2a", 0.75, 0.25, 0], ["Po", "2c", 0.25, 0.25, 0.827]], "relaxed_in": "r²SCAN+rVV10", "starting_structure": "a guess, made by putting other elements into another crystal's structure, with its cell estimated from like compounds, by learned potentials and a fit to DFT's volumes"}, "ground_state": {"method": "r²SCAN+rVV10", "program": "dft", "energy_above_hull_meV_per_atom": 0, "magnetic_order": "none"}, "notes_on_the_results": {"notes": ["The zone's boundary is listed only where a wave doubles the cell. The softest mode there has 55% of its kinetic energy on Po and 43% on Fr, and moves the atoms mostly perpendicular to c."]}, "run_times": {"this_property": ["r²SCAN+rVV10 single point, 7 runs (6 atoms, 128 k-points): 22 s to 2.6 min each on 4 vCPUs (Intel Xeon), summing to 14 min.", "r²SCAN+rVV10 single point, 19 runs: from 68 s (12 atoms, 64 k-points) to 11 min (24 atoms, 32 k-points) on 16 vCPUs (Intel Xeon), summing to 56 min.", "r²SCAN DFPT permittivity and Born charges with their ground state (6 atoms, 64 k-points, 64-point k-mesh for the field's response in a reduced basis, 672-point k-mesh for the sum of the electric susceptibility): 3.3 min on 4 vCPUs (Intel Xeon).", "phonopy, phonon spectrum and thermal properties from given force constants (6 atoms): 2 s on 4 vCPUs (AMD EPYC).", "phonopy, phonon density of states from given force constants (6 atoms): 1 s on 4 vCPUs (AMD EPYC).", "phonopy, phonon dispersion from given force constants (6 atoms): 2 s on 4 vCPUs (AMD EPYC).", "Together these used 16 vCPU-hours."]}}